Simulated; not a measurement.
{"formula": "Sc2Rh4ZnGa", "space_group": "P4/mmm", "property": "shifts of the vibrations at Γ with pressure", "method": {"name": "harmonic modes at Γ, from force constants by perturbation theory in r²SCAN, in cells with 2% less and more volume, with the shape and atoms relaxed", "program": "The DFT code, with our own scripts for the modes and their slopes", "known_error": "In our only test on a metal, Sb, the slope was nearly twice the measured one, while in 14 insulators without moments, half of 62 measured slopes, all under 10 cm⁻¹ per GPa, were met within 0.4."}, "notes": ["A Grüneisen parameter is −d ln ν/d ln V, and a slope is that times the frequency over the bulk modulus, both at zero pressure and 0 K.", "In our tests, two codes' Grüneisen parameters differed by up to 0.15 for lines above 170 cm⁻¹, and mostly by up to 0.4 for those from 90 to 150, and none under 90 was compared. For a line near 90 cm⁻¹ that pressure softens fast, they were −5.9 and −4.4.", "In our tests on 20 non-magnetic metals in r²SCAN, 1.5 times the k-points along each axis changed the highest line's Grüneisen parameter by 3% or less in 18, and by 10 and 14% in the other two.", "The k-points can move a metal's low modes far: in our tests a denser mesh raised one by half in one metal, and made a large imaginary one real in another."], "caution": "Some of these results are doubtful; see the notes after them.", "structure": {"cell": {"a": 4.371, "c": 6.19}, "sites": [["Sc", "1a", 0, 0, 0], ["Sc", "1d", 0.5, 0.5, 0.5], ["Rh", "4i", 0, 0.5, 0.2475], ["Zn", "1b", 0, 0, 0.5], ["Ga", "1c", 0.5, 0.5, 0]], "relaxed_in": "r²SCAN", "starting_structure": "a calculated one from the Open Quantum Materials Database"}, "values": {"highest_mode_slope_cm-1_per_GPa": 2.6, "highest_mode_gruneisen_parameter": 1.52, "least_gruneisen_parameter_of_modes_from_50_cm-1": 1.2, "modes": [{"frequency_cm-1": 110, "symmetry": "Eu", "allowed_in": "infrared", "gruneisen_parameter": 1.2, "slope_cm-1_per_GPa": 0.8, "kinetic_energy_and_motion": "Rh 67%"}, {"frequency_cm-1": 132, "symmetry": "Eg", "allowed_in": "Raman", "gruneisen_parameter": 2.0, "slope_cm-1_per_GPa": 1.6, "kinetic_energy_and_motion": "Rh 100%"}, {"frequency_cm-1": 148, "symmetry": "A2u", "allowed_in": "infrared", "gruneisen_parameter": 2.4, "slope_cm-1_per_GPa": 2.0, "kinetic_energy_and_motion": "Ga 52%, Zn 32%, Sc 16%"}, {"frequency_cm-1": 156, "symmetry": "B2u", "allowed_in": "neither Raman nor infrared", "gruneisen_parameter": 1.7, "slope_cm-1_per_GPa": 1.5, "kinetic_energy_and_motion": "Rh 100%"}, {"frequency_cm-1": 163, "symmetry": "Eu", "allowed_in": "infrared", "gruneisen_parameter": 2.2, "slope_cm-1_per_GPa": 2.0, "kinetic_energy_and_motion": "Ga 41%, Zn 32%, Sc 21%"}, {"frequency_cm-1": 178, "symmetry": "Eg", "allowed_in": "Raman", "gruneisen_parameter": 2.17, "slope_cm-1_per_GPa": 2.2, "kinetic_energy_and_motion": "Rh 100%"}, {"frequency_cm-1": 178, "symmetry": "B1g", "allowed_in": "Raman", "gruneisen_parameter": 2.16, "slope_cm-1_per_GPa": 2.2, "kinetic_energy_and_motion": "Rh 100%"}, {"frequency_cm-1": 178, "symmetry": "A1g", "allowed_in": "Raman", "gruneisen_parameter": 2.03, "slope_cm-1_per_GPa": 2.1, "kinetic_energy_and_motion": "Rh 100%"}, {"frequency_cm-1": 181, "symmetry": "Eu", "allowed_in": "infrared", "gruneisen_parameter": 2.39, "slope_cm-1_per_GPa": 2.5, "kinetic_energy_and_motion": "Zn 41%, Ga 34%, Rh 25%"}, {"frequency_cm-1": 182, "symmetry": "A2u", "allowed_in": "infrared", "gruneisen_parameter": 2.39, "slope_cm-1_per_GPa": 2.5, "kinetic_energy_and_motion": "Zn 51%, Ga 25%, Rh 24%"}, {"frequency_cm-1": 246, "symmetry": "Eu", "allowed_in": "infrared", "gruneisen_parameter": 1.97, "slope_cm-1_per_GPa": 2.8, "kinetic_energy_and_motion": "Sc 78%, Rh 17%"}, {"frequency_cm-1": 249, "symmetry": "A2u", "allowed_in": "infrared", "gruneisen_parameter": 1.76, "slope_cm-1_per_GPa": 2.5, "kinetic_energy_and_motion": "Sc 86%"}, {"frequency_cm-1": 256, "symmetry": "Eu", "allowed_in": "infrared", "gruneisen_parameter": 2.01, "slope_cm-1_per_GPa": 3.0, "kinetic_energy_and_motion": "Sc 72%, Rh 21%"}, {"frequency_cm-1": 300, "symmetry": "A2u", "allowed_in": "infrared", "gruneisen_parameter": 1.52, "slope_cm-1_per_GPa": 2.6, "kinetic_energy_and_motion": "Sc 84%"}], "bulk_modulus_GPa": 174, "percent_change_of_axes_for_1_percent_of_volume": {"a": 0.33, "c": 0.34}}, "ground_state": {"method": "r²SCAN", "program": "dft", "energy_above_hull_meV_per_atom": 0, "magnetic_order": "none"}, "notes_on_the_results": {"notes": ["If it's really a metal, free electrons largely hide the infrared lines.", "A separate calculation of its harmonic spectrum, by frozen waves, found no imaginary mode at its own wavevectors."]}, "run_times": {"this_property": ["r²SCAN relaxation in a fixed cell, 5 runs (8 atoms, 720 k-points): from 7 s (1 step) to 17 s (3 steps) on 16 vCPUs (Intel Xeon), summing to 59 s.", "r²SCAN DFPT Γ-point phonons with their ground state, 3 runs (8 atoms, 720 k-points): 12 to 32 min each on 16 vCPUs (Intel Xeon), summing to 57 min.", "Together these used 15 vCPU-hours."]}}